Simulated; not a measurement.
{"formula": "Sr4P2Se", "space_group": "Fd-3m", "property": "lattice thermal conductivity", "of": {"temperature_K": 600}, "method": {"name": "the phonons' Boltzmann equation with three-phonon, four-phonon and isotope scattering, and wave-like tunnelling between branches, on forces from r²SCAN+rVV10", "program": "The DFT code, phono3py 4.13 and FourPhonon 1.3, with our own scripts for the force constants", "known_error": "In our test of r²SCAN near 300 K on 44 crystals that are bonded in three dimensions, it lay typically 13% above single crystals' measured values and 50% above polycrystals', and one in ten was off by a factor of 2."}, "notes": ["The crystal is taken as perfectly ordered, and any mixing of its elements on one kind of site, as in a solid solution, would usually lower the conductivity, and greatly if their masses differ widely.", "The conductivity is a mean over directions, for the perfect lattice as it is at 0 K, whether or not that survives to this temperature.", "The force constants were fitted to the forces in 44 randomly displaced supercells, with Born charges found by perturbation theory with r²SCAN.", "The strongest bonds set the cubic forces' share, which says little of a loosely held atom.", "The carriers' medians are weighted by the heat that each mode carries, and that of the free path needn't be the product of the other two. These medians follow whichever modes still carry the heat, so more scattering can raise them.", "Branches are counted from the lowest at each wavevector.", "The phonons' mesh has 729 wavevectors, and a listed mode's share of the heat is that of all its equivalent wavevectors together. The modes nearest Γ also stand for the longer waves that the mesh misses, so their shares, and those of the lowest frequencies, depend on the mesh.", "Tunnelling between branches is in the conductivity, and is left out of the shares of the heat and of the medians.", "Wavevectors q are in the reciprocal axes of the conventional cell.", "The remaining notes are on the crystal's structure and ground state.", "The gap in r²SCAN+rVV10 is typically 20 to 30% too narrow, by our tests."], "structure": {"origin_choice": 2, "cell": {"a": 12.725}, "sites": [["Sr", "32e", 0.2363, 0.2363, 0.2363], ["P", "16c", 0, 0, 0], ["Se", "8b", 0.375, 0.375, 0.375]], "relaxed_in": "r²SCAN+rVV10", "starting_structure": "a calculated one from the Alexandria database"}, "values": {"conductivity_W_per_m_K": 1.7, "isotopically_pure_conductivity_W_per_m_K": 1.7, "conductivity_in_100_nm_grains_W_per_m_K": 1.3, "frequency_below_which_heat_is_carried_in_100_nm_grains_cm-1": {"50%": 47, "90%": 111}, "percent_of_heat_by_the_lowest_three_branches_in_100_nm_grains": 53, "lattice_thermal_diffusivity_mm2_per_s": 1.5, "isochoric_heat_capacity_MJ_per_m3_K": 1.11, "heat_carriers": {"median_free_path_nm": 17, "median_speed_km_per_s": 1.9, "median_lifetime_ps": 7.8, "percent_of_heat_capacity_that_carries_half_the_heat": 1.9}, "frequency_below_which_heat_is_carried_cm-1": {"50%": 36, "90%": 101}, "percent_of_heat_by_frequency_cm-1": {"0 to 20": 17, "20 to 40": 36, "40 to 60": 13, "60 to 80": 12, "80 to 100": 11, "100 to 120": 5, "120 to 140": 3, "over 140": 3}, "percent_of_heat_by_branch": {"1": 17, "2": 23, "3": 22, "4": 1, "5": 5, "6": 5, "7 to 42": 26}, "modes_that_carry_the_most_heat": [{"branch": 3, "at": "q = (1/9, 1/9, 1/9)", "equivalent_wavevectors": 8, "frequency_cm-1": 21, "speed_km_per_s": 4.0, "lifetime_ps": 39, "percent_of_heat": 7.0}, {"branch": 3, "at": "q = (1/3, 1/9, 1/9)", "equivalent_wavevectors": 24, "frequency_cm-1": 36, "speed_km_per_s": 3.7, "lifetime_ps": 13, "percent_of_heat": 4.1}, {"branch": 3, "at": "q = (2/9, 2/9, 0)", "equivalent_wavevectors": 12, "frequency_cm-1": 32, "speed_km_per_s": 3.7, "lifetime_ps": 16, "percent_of_heat": 2.8}, {"branch": 1, "at": "q = (1/3, 1/9, 1/9)", "equivalent_wavevectors": 24, "frequency_cm-1": 17, "speed_km_per_s": 2.1, "lifetime_ps": 24, "percent_of_heat": 2.4}, {"branch": 3, "at": "q = (2/9, 0, 0)", "equivalent_wavevectors": 6, "frequency_cm-1": 21, "speed_km_per_s": 3.6, "lifetime_ps": 24, "percent_of_heat": 2.3}, {"branch": 2, "at": "q = (1/3, 1/9, 1/9)", "equivalent_wavevectors": 24, "frequency_cm-1": 18, "speed_km_per_s": 1.8, "lifetime_ps": 28, "percent_of_heat": 2.2}, {"branch": 2, "at": "q = (2/9, 0, 0)", "equivalent_wavevectors": 6, "frequency_cm-1": 12, "speed_km_per_s": 2.0, "lifetime_ps": 71, "percent_of_heat": 2.2}, {"branch": 1, "at": "q = (2/9, 0, 0)", "equivalent_wavevectors": 6, "frequency_cm-1": 12, "speed_km_per_s": 2.0, "lifetime_ps": 71, "percent_of_heat": 2.2}], "heat_capacity_weighted_anharmonic_linewidth_percent_of_frequency": 3.0, "cubic_forces_at_classical_thermal_displacements_percent_of_harmonic": 29, "four_phonon_percent_of_heat_carrying_phonons_scattering": 10, "tunnelling_percent_of_conductivity": 13}, "ground_state": {"method": "r²SCAN+rVV10", "program": "dft", "energy_above_hull_meV_per_atom": 95, "magnetic_order": "none"}, "notes_on_the_results": {"notes": ["The conductivity would be 10% higher without four-phonon scattering, and 3% lower in the relaxation-time approximation.", "Our own correction for the longest sound waves, which phono3py's mesh samples poorly, gives 8% of the conductivity.", "The grains' walls are taken to scatter every phonon. The conductivity in grains includes 0.22 W/(m K) of tunnelling, which was calculated again with the walls' scattering added to the modes' widths.", "Tunnelling isn't calculated again for the mean values without four-phonon scattering and with one isotope of each element, but is held at 0.23 W/(m K).", "By the fitted force constants, the lowest optical mode at Γ is 58 cm⁻¹, with 79% of its kinetic energy on Sr and 21% on P; and the lowest mode of the waves that double the cell, at L, is 30 cm⁻¹, moving the atoms mostly across the wavevector, with 76% of its kinetic energy on Sr, 13% on P and 11% on Se. Under 40 cm⁻¹ the fit can be off by tens of cm⁻¹, and can hide a weak instability. A mode can be low because its atoms are heavy, so these shares needn't show which atom is held most loosely.", "A separate calculation of its harmonic spectrum, by frozen waves, found no imaginary mode at its own wavevectors."]}, "run_times": {"this_property": ["Drawing of randomly displaced supercells: 1 s on 4 vCPUs (Intel Xeon).", "r²SCAN+rVV10 single point, 48 runs: from 8 s (42 atoms, 4 k-points) to 42 s (70 atoms, 9 k-points) on 16 vCPUs (AMD EPYC), summing to 12 min.", "r²SCAN DFPT permittivity and Born charges with their ground state (14 atoms, 4×4×4 k-mesh, further k-points of its own for the field's response): 16 s on 16 vCPUs (AMD EPYC).", "phono3py and FourPhonon, phonon Boltzmann transport with three-phonon scattering and randomly sampled four-phonon processes, after a fit of force constants to given forces (14 atoms, 729 three-phonon q-points): 1.8 min on 16 vCPUs (AMD EPYC).", "Together these used 3.7 vCPU-hours."]}}